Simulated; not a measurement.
{"formula": "Sr2PdH4", "space_group": "Pnma", "property": "infrared spectrum", "method": {"name": "r²SCAN, from the harmonic vibrations at Γ and the Born charges", "program": "dft", "known_error": "In our tests of r²SCAN on 200 measured infrared and Raman lines of 41 crystals, half of the frequencies were within 1.6% and nine in ten within 7%, soft ones worst, but no intensity was compared with a measurement."}, "notes": ["By symmetry, the optical modes are 13Ag + 8B1g + 13B2g + 8B3g, seen in Raman spectra alone; 12B1u + 7B2u + 12B3u, seen in infrared spectra alone; and 8Au, seen in neither.", "Only a few kinds of bond are examined in naming a mode's motion, so it may also stretch others.", "The lines are at their harmonic, transverse frequencies. Stability away from Γ wasn't calculated. Intensities are areas, averaged over directions and for a mole of the formula as it's written. A relative one has the largest as 100, and is null where symmetry forbids the line. Brackets give the direction of the field that is absorbed. Only the main shares of the kinetic energy are given.", "The remaining notes are on the crystal's structure and ground state.", "The gap in r²SCAN is typically 20 to 30% too narrow, by our tests."], "caution": "Some of these results are doubtful; see the notes after them.", "structure": {"cell": {"a": 7.614, "b": 5.49, "c": 9.693}, "sites": [["Sr", "4c", 0.0102, 0.25, 0.1689], ["Sr", "4c", 0.3502, 0.25, 0.9081], ["Pd", "4c", 0.2602, 0.25, 0.5835], ["H", "4c", 0.1766, 0.25, 0.4107], ["H", "4c", 0.4908, 0.25, 0.6013], ["H", "8d", 0.1751, 0.5162, 0.6571]], "relaxed_in": "r²SCAN", "starting_structure": "a calculated one from the Materials Project"}, "values": {"infrared_active_lines": 31, "strongest_line_cm-1": 418, "its_intensity_km_per_mol": 891, "total_intensity_km_per_mol": 6547, "highest_polar_longitudinal_frequency_cm-1": 1479, "lines": [{"frequency_cm-1": 59, "symmetry": "B1u (∥ c)", "relative_intensity": 0, "raman_active": false, "kinetic_energy": "Sr 59%, Pd 41%"}, {"frequency_cm-1": 66, "symmetry": "Ag", "relative_intensity": null, "raman_active": true, "kinetic_energy": "Sr 56%, Pd 43%"}, {"frequency_cm-1": 67, "symmetry": "Au", "relative_intensity": null, "raman_active": false, "kinetic_energy": "Pd 64%, Sr 34%", "motion": "shifts PdH₄ groups"}, {"frequency_cm-1": 81, "symmetry": "B3g", "relative_intensity": null, "raman_active": true, "kinetic_energy": "Pd 63%, Sr 36%", "motion": "shifts PdH₄ groups"}, {"frequency_cm-1": 82, "symmetry": "B1g", "relative_intensity": null, "raman_active": true, "kinetic_energy": "Sr 66%, Pd 34%"}, {"frequency_cm-1": 83, "symmetry": "B3u (∥ a)", "relative_intensity": 0, "raman_active": false, "kinetic_energy": "Sr 82%, Pd 18%"}, {"frequency_cm-1": 88, "symmetry": "Ag", "relative_intensity": null, "raman_active": true, "kinetic_energy": "Sr 75%, Pd 25%"}, {"frequency_cm-1": 88, "symmetry": "Au", "relative_intensity": null, "raman_active": false, "kinetic_energy": "Sr 94%"}, {"frequency_cm-1": 89, "symmetry": "B1g", "relative_intensity": null, "raman_active": true, "kinetic_energy": "Pd 58%, Sr 42%", "motion": "shifts PdH₄ groups"}, {"frequency_cm-1": 91, "symmetry": "B2g", "relative_intensity": null, "raman_active": true, "kinetic_energy": "Sr 82%, Pd 18%"}, {"frequency_cm-1": 97, "symmetry": "B2g", "relative_intensity": null, "raman_active": true, "kinetic_energy": "Pd 80%, Sr 19%", "motion": "shifts PdH₄ groups"}, {"frequency_cm-1": 103, "symmetry": "Ag", "relative_intensity": null, "raman_active": true, "kinetic_energy": "Sr 69%, Pd 30%"}, {"frequency_cm-1": 103, "symmetry": "B3u (∥ a)", "relative_intensity": 0, "raman_active": false, "kinetic_energy": "Pd 51%, Sr 49%"}, {"frequency_cm-1": 105, "symmetry": "B3g", "relative_intensity": null, "raman_active": true, "kinetic_energy": "Sr 77%, Pd 22%"}, {"frequency_cm-1": 106, "symmetry": "B2u (∥ b)", "relative_intensity": 17, "raman_active": false, "kinetic_energy": "Pd 61%, Sr 38%", "motion": "shifts PdH₄ groups"}, {"frequency_cm-1": 106, "symmetry": "B1u (∥ c)", "relative_intensity": 1, "raman_active": false, "kinetic_energy": "Sr 65%, Pd 34%"}, {"frequency_cm-1": 108, "symmetry": "B2g", "relative_intensity": null, "raman_active": true, "kinetic_energy": "Pd 53%, Sr 47%"}, {"frequency_cm-1": 109, "symmetry": "Ag", "relative_intensity": null, "raman_active": true, "kinetic_energy": "Pd 52%, Sr 47%"}, {"frequency_cm-1": 112, "symmetry": "B3u (∥ a)", "relative_intensity": 3, "raman_active": false, "kinetic_energy": "Sr 53%, Pd 46%"}, {"frequency_cm-1": 113, "symmetry": "Au", "relative_intensity": null, "raman_active": false, "kinetic_energy": "Sr 71%, Pd 29%"}, {"frequency_cm-1": 113, "symmetry": "B1u (∥ c)", "relative_intensity": 10, "raman_active": false, "kinetic_energy": "Pd 57%, Sr 43%", "motion": "shifts PdH₄ groups"}, {"frequency_cm-1": 119, "symmetry": "Ag", "relative_intensity": null, "raman_active": true, "kinetic_energy": "Sr 62%, Pd 38%"}, {"frequency_cm-1": 120, "symmetry": "B3g", "relative_intensity": null, "raman_active": true, "kinetic_energy": "Sr 85%"}, {"frequency_cm-1": 120, "symmetry": "B2g", "relative_intensity": null, "raman_active": true, "kinetic_energy": "Sr 70%, Pd 30%"}, {"frequency_cm-1": 123, "symmetry": "B2u (∥ b)", "relative_intensity": 0, "raman_active": false, "kinetic_energy": "Sr 100%"}, {"frequency_cm-1": 130, "symmetry": "B3u (∥ a)", "relative_intensity": 8, "raman_active": false, "kinetic_energy": "Sr 84%"}, {"frequency_cm-1": 136, "symmetry": "B3u (∥ a)", "relative_intensity": 2, "raman_active": false, "kinetic_energy": "Sr 66%, Pd 32%"}, {"frequency_cm-1": 142, "symmetry": "B2g", "relative_intensity": null, "raman_active": true, "kinetic_energy": "Sr 88%"}, {"frequency_cm-1": 142, "symmetry": "B1g", "relative_intensity": null, "raman_active": true, "kinetic_energy": "Sr 93%"}, {"frequency_cm-1": 143, "symmetry": "B1u (∥ c)", "relative_intensity": 1, "raman_active": false, "kinetic_energy": "Sr 71%, Pd 29%"}, {"frequency_cm-1": 149, "symmetry": "Ag", "relative_intensity": null, "raman_active": true, "kinetic_energy": "Sr 89%"}, {"frequency_cm-1": 156, "symmetry": "B2g", "relative_intensity": null, "raman_active": true, "kinetic_energy": "Sr 92%"}, {"frequency_cm-1": 160, "symmetry": "B1u (∥ c)", "relative_intensity": 0, "raman_active": false, "kinetic_energy": "Sr 100%"}, {"frequency_cm-1": 337, "symmetry": "B3g", "relative_intensity": null, "raman_active": true, "kinetic_energy": "H 99%", "motion": "turns PdH₄ groups"}, {"frequency_cm-1": 354, "symmetry": "Ag", "relative_intensity": null, "raman_active": true, "kinetic_energy": "H 98%", "motion": "turns PdH₄ groups"}, {"frequency_cm-1": 365, "symmetry": "B2u (∥ b)", "relative_intensity": 5, "raman_active": false, "kinetic_energy": "H 100%", "motion": "turns PdH₄ groups"}, {"frequency_cm-1": 382, "symmetry": "B1g", "relative_intensity": null, "raman_active": true, "kinetic_energy": "H 100%", "motion": "turns PdH₄ groups"}, {"frequency_cm-1": 389, "symmetry": "Au", "relative_intensity": null, "raman_active": false, "kinetic_energy": "H 99%", "motion": "turns PdH₄ groups"}, {"frequency_cm-1": 389, "symmetry": "B1u (∥ c)", "relative_intensity": 42, "raman_active": false, "kinetic_energy": "H 99%", "motion": "bends PdH₄ groups"}, {"frequency_cm-1": 418, "symmetry": "B3u (∥ a)", "relative_intensity": 100, "raman_active": false, "kinetic_energy": "H 98%", "motion": "bends PdH₄ groups"}, {"frequency_cm-1": 426, "symmetry": "Au", "relative_intensity": null, "raman_active": false, "kinetic_energy": "H 100%"}, {"frequency_cm-1": 428, "symmetry": "B2g", "relative_intensity": null, "raman_active": true, "kinetic_energy": "H 99%", "motion": "turns PdH₄ groups"}, {"frequency_cm-1": 444, "symmetry": "B2u (∥ b)", "relative_intensity": 84, "raman_active": false, "kinetic_energy": "H 99%", "motion": "bends PdH₄ groups"}, {"frequency_cm-1": 444, "symmetry": "B3g", "relative_intensity": null, "raman_active": true, "kinetic_energy": "H 99%", "motion": "turns PdH₄ groups"}, {"frequency_cm-1": 461, "symmetry": "B1g", "relative_intensity": null, "raman_active": true, "kinetic_energy": "H 100%", "motion": "bends PdH₄ groups"}, {"frequency_cm-1": 469, "symmetry": "B2u (∥ b)", "relative_intensity": 4, "raman_active": false, "kinetic_energy": "H 100%", "motion": "turns PdH₄ groups"}, {"frequency_cm-1": 487, "symmetry": "Au", "relative_intensity": null, "raman_active": false, "kinetic_energy": "H 99%", "motion": "bends PdH₄ groups"}, {"frequency_cm-1": 496, "symmetry": "B1g", "relative_intensity": null, "raman_active": true, "kinetic_energy": "H 100%", "motion": "turns PdH₄ groups"}, {"frequency_cm-1": 497, "symmetry": "B3g", "relative_intensity": null, "raman_active": true, "kinetic_energy": "H 100%", "motion": "bends PdH₄ groups"}, {"frequency_cm-1": 511, "symmetry": "B1u (∥ c)", "relative_intensity": 86, "raman_active": false, "kinetic_energy": "H 99%", "motion": "bends PdH₄ groups"}, {"frequency_cm-1": 538, "symmetry": "B3u (∥ a)", "relative_intensity": 29, "raman_active": false, "kinetic_energy": "H 99%", "motion": "bends PdH₄ groups"}, {"frequency_cm-1": 539, "symmetry": "Ag", "relative_intensity": null, "raman_active": true, "kinetic_energy": "H 100%", "motion": "bends PdH₄ groups"}, {"frequency_cm-1": 547, "symmetry": "B2g", "relative_intensity": null, "raman_active": true, "kinetic_energy": "H 100%", "motion": "bends PdH₄ groups"}, {"frequency_cm-1": 552, "symmetry": "Au", "relative_intensity": null, "raman_active": false, "kinetic_energy": "H 100%", "motion": "bends PdH₄ groups"}, {"frequency_cm-1": 555, "symmetry": "Ag", "relative_intensity": null, "raman_active": true, "kinetic_energy": "H 100%", "motion": "bends PdH₄ groups"}, {"frequency_cm-1": 557, "symmetry": "B2u (∥ b)", "relative_intensity": 52, "raman_active": false, "kinetic_energy": "H 100%", "motion": "bends PdH₄ groups"}, {"frequency_cm-1": 557, "symmetry": "B1u (∥ c)", "relative_intensity": 3, "raman_active": false, "kinetic_energy": "H 100%", "motion": "turns PdH₄ groups"}, {"frequency_cm-1": 558, "symmetry": "B1g", "relative_intensity": null, "raman_active": true, "kinetic_energy": "H 100%", "motion": "bends PdH₄ groups"}, {"frequency_cm-1": 574, "symmetry": "B3u (∥ a)", "relative_intensity": 5, "raman_active": false, "kinetic_energy": "H 100%", "motion": "bends PdH₄ groups"}, {"frequency_cm-1": 582, "symmetry": "B2g", "relative_intensity": null, "raman_active": true, "kinetic_energy": "H 99%", "motion": "bends PdH₄ groups"}, {"frequency_cm-1": 587, "symmetry": "B3g", "relative_intensity": null, "raman_active": true, "kinetic_energy": "H 100%", "motion": "bends PdH₄ groups"}, {"frequency_cm-1": 604, "symmetry": "B3u (∥ a)", "relative_intensity": 5, "raman_active": false, "kinetic_energy": "H 99%", "motion": "bends PdH₄ groups"}, {"frequency_cm-1": 608, "symmetry": "B2g", "relative_intensity": null, "raman_active": true, "kinetic_energy": "H 100%", "motion": "bends PdH₄ groups"}, {"frequency_cm-1": 608, "symmetry": "Ag", "relative_intensity": null, "raman_active": true, "kinetic_energy": "H 100%", "motion": "bends PdH₄ groups"}, {"frequency_cm-1": 613, "symmetry": "B1u (∥ c)", "relative_intensity": 0, "raman_active": false, "kinetic_energy": "H 100%", "motion": "bends PdH₄ groups"}, {"frequency_cm-1": 1247, "symmetry": "Ag", "relative_intensity": null, "raman_active": true, "kinetic_energy": "H 100%", "motion": "stretches Pd–H antisymmetrically"}, {"frequency_cm-1": 1255, "symmetry": "B1u (∥ c)", "relative_intensity": 63, "raman_active": false, "kinetic_energy": "H 100%", "motion": "stretches Pd–H antisymmetrically"}, {"frequency_cm-1": 1260, "symmetry": "B3u (∥ a)", "relative_intensity": 33, "raman_active": false, "kinetic_energy": "H 100%", "motion": "stretches Pd–H antisymmetrically"}, {"frequency_cm-1": 1263, "symmetry": "B2g", "relative_intensity": null, "raman_active": true, "kinetic_energy": "H 100%", "motion": "stretches Pd–H antisymmetrically"}, {"frequency_cm-1": 1305, "symmetry": "Ag", "relative_intensity": null, "raman_active": true, "kinetic_energy": "H 99%", "motion": "stretches Pd–H antisymmetrically"}, {"frequency_cm-1": 1309, "symmetry": "B2g", "relative_intensity": null, "raman_active": true, "kinetic_energy": "H 100%", "motion": "stretches Pd–H antisymmetrically"}, {"frequency_cm-1": 1331, "symmetry": "B3u (∥ a)", "relative_intensity": 59, "raman_active": false, "kinetic_energy": "H 100%", "motion": "stretches Pd–H"}, {"frequency_cm-1": 1331, "symmetry": "B1u (∥ c)", "relative_intensity": 8, "raman_active": false, "kinetic_energy": "H 100%", "motion": "stretches Pd–H antisymmetrically"}, {"frequency_cm-1": 1392, "symmetry": "Au", "relative_intensity": null, "raman_active": false, "kinetic_energy": "H 99%", "motion": "stretches Pd–H antisymmetrically"}, {"frequency_cm-1": 1394, "symmetry": "B2u (∥ b)", "relative_intensity": 93, "raman_active": false, "kinetic_energy": "H 99%", "motion": "stretches Pd–H antisymmetrically"}, {"frequency_cm-1": 1398, "symmetry": "B3g", "relative_intensity": null, "raman_active": true, "kinetic_energy": "H 99%", "motion": "stretches Pd–H antisymmetrically"}, {"frequency_cm-1": 1398, "symmetry": "B1g", "relative_intensity": null, "raman_active": true, "kinetic_energy": "H 99%", "motion": "stretches Pd–H antisymmetrically"}, {"frequency_cm-1": 1471, "symmetry": "B3u (∥ a)", "relative_intensity": 6, "raman_active": false, "kinetic_energy": "H 100%", "motion": "stretches Pd–H"}, {"frequency_cm-1": 1473, "symmetry": "Ag", "relative_intensity": null, "raman_active": true, "kinetic_energy": "H 100%", "motion": "stretches Pd–H"}, {"frequency_cm-1": 1475, "symmetry": "B1u (∥ c)", "relative_intensity": 12, "raman_active": false, "kinetic_energy": "H 100%", "motion": "stretches Pd–H"}, {"frequency_cm-1": 1483, "symmetry": "B2g", "relative_intensity": null, "raman_active": true, "kinetic_energy": "H 100%", "motion": "stretches Pd–H"}]}, "ground_state": {"method": "r²SCAN", "program": "dft", "energy_above_hull_meV_per_atom": 0, "magnetic_order": "none"}, "notes_on_the_results": {"notes": ["The second strongest line, at 1394 cm⁻¹, is 93% as strong as the strongest, so a small error could make them change places.", "The Born charges, as means over directions and each element's atoms, are 2.14 for Sr, −1.43 for Pd and −0.71 for H."]}, "run_times": {"this_property": ["r²SCAN DFPT Γ-point phonons, permittivity and Born charges with their ground state (28 atoms, 54 k-points, further k-points of its own for the field's response): 51 s on 16 vCPUs (AMD EPYC)."]}}